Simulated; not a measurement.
{"formula": "LaInF6", "space_group": "Fm-3m", "property": "lattice thermal conductivity", "of": {"temperature_K": 300}, "method": {"name": "the phonons' Boltzmann equation by relaxation times, with three-phonon and isotope scattering, and wave-like tunnelling between branches, on forces from r²SCAN", "program": "The DFT code and phono3py 4.13, with our own scripts for the force constants", "known_error": "In our tests near 300 K, some in PBEsol, crystals that were too anharmonic for this method or had imaginary modes came out at 0.3 to 4 times the measured value."}, "notes": ["The crystal is taken as perfectly ordered, and any mixing of its elements on one kind of site, as in a solid solution, would usually lower the conductivity, and greatly if their masses differ widely.", "The remaining notes are on the crystal's structure and ground state.", "The gap of a halide in r²SCAN is typically 25 to 35% too narrow, by our tests."], "caution": "Some of these results are doubtful; see the notes after them.", "structure": {"cell": {"a": 8.814}, "sites": [["La", "4a", 0, 0, 0], ["In", "4b", 0.5, 0.5, 0.5], ["F", "24e", 0.2644, 0, 0]], "relaxed_in": "r²SCAN", "starting_structure": "a calculated one from the Alexandria database"}, "values": {"conductivity_W_per_m_K": null}, "ground_state": {"method": "r²SCAN", "program": "dft", "energy_above_hull_meV_per_atom": 93, "magnetic_order": "none"}, "notes_on_the_results": {"notes": ["The conductivity isn't settled, since the fitted force constants give imaginary phonons, among them one of 9i cm⁻¹ at Γ, with 100% of its kinetic energy on F, which may be the fit's error or a real instability.", "With the imaginary modes simply left out, phono3py gives 0.89 W/(m K) at 300 K, as a mean over directions. That is by relaxation times and tunnelling, and without four-phonon scattering. It may be far off, and counts as no value. In our test in DFT, five real crystals with modes of up to 110i cm⁻¹ came out at 0.3 to 1.9 times their measured conductivities.", "Its harmonic spectrum, by frozen waves, leaves it unsettled whether any mode is imaginary. The lowest came out at 4i cm⁻¹ at Γ."]}, "run_times": {"this_property": ["Drawing of randomly displaced supercells: 1 s on 4 vCPUs (AMD EPYC).", "r²SCAN single point, 54 runs: from 7 s (24 atoms, 4 k-points) to 21 s (40 atoms, 4 k-points) on 4 vCPUs (AMD EPYC), summing to 13 min.", "r²SCAN single point, 12 runs (40 atoms): from 7 s (2×2×2 k-mesh) to 15 s (12 k-points) on 16 vCPUs (AMD EPYC), summing to 2.0 min.", "r²SCAN DFPT permittivity and Born charges with their ground state (8 atoms, 4×4×4 k-mesh, further k-points of its own for the field's response): 13 s on 4 vCPUs (AMD EPYC).", "phono3py, harmonic phonons, after a fit of force constants to given forces (8 atoms, 1,331 q-points): 8 s on 16 vCPUs (AMD EPYC).", "phono3py, phonon Boltzmann transport by relaxation times with three-phonon scattering, after a fit of force constants to given forces (8 atoms, 1,331 q-points): 29 s on 16 vCPUs (AMD EPYC).", "Together these used 94 vCPU-minutes."]}}